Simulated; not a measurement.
{"formula": "Na3Y3PtO8", "space_group": "R-3m", "property": "relaxed structure and formation energy", "method": {"name": "r²SCAN", "program": "dft", "known_error": "On oxides and halides in our tests, it missed measured formation enthalpies by 0.07 eV per atom and volumes by 1% on average. Its competing phases and elements may have used any of our builds. Put on one zero, their energies agreed within 0.13 meV per atom in nine of ten, but about one magnetic run in fifty ended in another state."}, "notes": ["A learned potential took the relaxation's first steps, and DFT finished it. No distortion of lower symmetry was looked for, except any that an order of spins or orbitals brings, so the crystal may be unstable against one.", "The values with spin–orbit coupling rest on a further run, with no atom moved. All the others leave it out.", "The hull is built from a list of measured and predicted phases of these elements, in the same method. Most of those were relaxed by a learned potential and then loosely by DFT, which in a few left the potential's cell as it was.", "In our tests the cohesive energies of 22 transition metals missed by 0.4 eV per atom on average, and a compound carries its elements' errors in proportion.", "A label such as O1 counts that element's sites, in the structure's order.", "The formation energy is relative to bcc Na, hcp Y (ferromagnetic in r²SCAN, unlike the real metal; the moments lower that metal by about 40 meV per Y atom), fcc Pt and O₂ molecules.", "Our list of phases has no other structure of this formula, so none was compared.", "In our tests on compounds of Rh, Ir, Pd, Pt or Au with oxygen or a halogen, the gap in r²SCAN was typically 30 to 50% narrower than HSE06's, which may itself be too wide.", "With spin–orbit coupling a gap in r²SCAN is usually too narrow, so it needn't be nearer the real one than the gap without."], "values": {"formation_energy_eV_per_atom": -2.568, "energy_above_hull_meV_per_atom": 71, "cohesive_energy_eV_per_atom": 5.5, "band_gap_eV": 2.25, "gap_is_direct": true, "least_direct_gap_eV": 2.25, "density_g_per_cm3": 5.22, "volume_Å3_per_atom": 13.97, "magnetic_order": "none", "formation_energy_with_spin_orbit_eV_per_atom": -2.575, "band_gap_with_spin_orbit_eV": 2.11, "least_direct_gap_with_spin_orbit_eV": 2.11, "dimensions_of_bonding": 3, "is_polar": false, "nearest_neighbours_Å": {"Pt–O": 2.08, "Y–O": 2.24, "Na–O": 2.46}, "neighbours": {"Na": "6 O (4 at 2.46 and 2 at 2.49 Å) [NaO₆ octahedron, angles 77 to 103°]", "Y": "6 O (2 at 2.24 and 4 at 2.29 Å) [YO₆ octahedron, angles 76 to 104°]", "Pt": "6 O at 2.08 Å [PtO₆ octahedron, angles 86 to 94°]", "O1": "3 Y at 2.24 Å and 3 Na at 2.49 Å", "O2": "1 Pt at 2.08 Å, 2 Y at 2.29 Å and 2 Na at 2.46 Å"}, "shortest_distances_of_other_pairs_Å": {"Na–Na": 3.33, "Y–Y": 3.33, "Y–Pt": 3.33, "Na–Y": 3.34, "Na–Pt": 3.34}, "lowest_mixture_of_other_formulas": [{"formula": "Na2PtO3", "space_group": "Fddd", "share_of_atoms": 0.4, "formation_energy_eV_per_atom": -1.335, "structure_is_from": "the Materials Project"}, {"formula": "Y2O3", "space_group": "Ia-3", "share_of_atoms": 0.333, "formation_energy_eV_per_atom": -3.871, "structure_is_from": "the Materials Project"}, {"formula": "NaYO2", "space_group": "C2/c", "share_of_atoms": 0.267, "formation_energy_eV_per_atom": -3.053, "structure_is_from": "the Materials Project"}], "energy_above_that_mixture_meV_per_atom": 71}, "structure": {"cell": {"a": 6.661, "c": 16.358}, "sites": [["Na", "9d", 0.5, 0, 0.5], ["Y", "9e", 0.5, 0, 0], ["Pt", "3a", 0, 0, 0], ["O", "6c", 0, 0, 0.2633], ["O", "18h", 0.1526, 0.8474, 0.0678]], "relaxed_in": "r²SCAN", "before_relaxation": {"source": "a calculated one from the Alexandria database", "space_group": "R-3m", "cell": {"a": 6.722, "c": 16.673}, "sites": [["Na", "9d", 0.5, 0, 0.5], ["Y", "9e", 0.5, 0, 0], ["Pt", "3a", 0, 0, 0], ["O", "6c", 0, 0, 0.2638], ["O", "18h", 0.1532, 0.8468, 0.0676]]}}, "notes_on_the_results": {"notes": ["Through its 6 O, Na shares edges with 4 Na, 4 Y and 2 Pt, and corners with 6 Y. Through its 6 O, Y shares edges with 4 Na, 4 Y and 2 Pt, and corners with 6 Na. Through its 6 O, Pt shares edges with 6 Na and 6 Y.", "No moments survive from a start with parallel spins.", "The band gap is direct, at the zone-boundary point k = (0, 0.5, 1). Here k is in the reciprocal axes of the conventional cell."]}, "run_times": {"relaxation_and_ground_state": ["The learned potential PET-MAD, first guess at the structure, which DFT may not use (15 atoms): 9 s on 4 vCPUs (AMD EPYC).", "r²SCAN single point, 3 runs (15 atoms): from 9 s (3×3×3 k-mesh) to 19 s (6×6×6 k-mesh) on 4 vCPUs (Intel Xeon), summing to 46 s.", "r²SCAN relaxation (15 atoms, 50 k-points, 6 steps): 13 s on 4 vCPUs (Intel Xeon).", "r²SCAN single point with band energies, 2 runs (15 atoms, 50 k-points): 9 s (bands at 5 k-points) and 13 s (bands at 50 k-points) on 4 vCPUs (Intel Xeon).", "r²SCAN+SOC single point with band energies, 2 runs (15 atoms, 3×3×3 k-mesh): 6 s (with a search for the band edges over many further k-points) and 9 s (bands at 8 k-points) on 16 vCPUs (Intel Xeon).", "Together these used 10 vCPU-minutes."]}}